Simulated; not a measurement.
{"series": "Guests put into the same voids of amorphous Ti₃₈B₂₅N₃₇, in which only the guest changes", "guest": "Rh", "host": "amorphous Ti₃₈B₂₅N₃₇", "what": "One extra Rh atom, put in turn into each cell's roomiest void and the roomiest that lies 4.5 Å or more from that, and the lowest way that was found out of the place in which it comes to rest. That can be the site of a host atom, which it has pushed away. These are single hops, often uphill or with neighbours moving too, and not a path across the film.", "method": "Plane-wave PAW DFT in our DFT code, in neutral cells at the host's own lattice, with a Gaussian smearing of 0.1 eV and no vibrational terms. r²SCAN relaxed the atoms to about 0.025 eV/Å, and ran climbing-image elastic bands to 0.06, at the one k-point (¼, ¼, ¼) and without the program's default test that a top has only one unstable direction. Its energies are single points with a search for lower electronic states, on a shifted 2×2×2 mesh, with a smooth cutoff centred on 510 eV, and are extrapolated to no smearing. PBEsol and RPBE have the same structures, scaled to the host's volume in that functional, with no relaxation or search of their own, so a very low barrier can come out negative. They start from r²SCAN's state, or for a foreign guest from V to Ni afresh, with a moment on it.", "search": "The learned potential PET-MAD-S 1.6 let the guest fall, up to six times, to any lower state that it found within 2 Å or behind a barrier under 0.3 eV. It then pulled it in up to 16 directions until it rested in a well 2 Å or more away, and relaxed up to six of those paths. r²SCAN ran up to four of the lowest. From r²SCAN's start, another learned potential then made bands to up to 32 points around the guest, and r²SCAN ran up to three of the lowest. Where r²SCAN met a lower start, both searches proposed again from there, for up to six rounds in all. r²SCAN's lowest band from the last start that moves the guest 1.8 Å or more is given, with any that ends in a well preferred. In 2 of the voids a like guest's result pointed to a much lower path or site, so its path, or its whole structure with this guest in its place, was tried too, with more rounds from any lower start. ", "definitions": "The solution energy is the cell's with the guest, less the host's and that of an atom of the guest's element. Where the host relaxed to a lower state once the guest was taken out, that state is the reference (host_settled_by_eV). The barrier is the path's top over its start, and the top over the element is the sum of those two. Any settling of the glass along the path counts in its top and end. An element's reference is its crystal, relaxed in each functional: face-centred cubic Rh. A rate is (kT/h) exp(−barrier/kT), with that prefactor assumed, for a guest that is already at the start. It ignores the hop back, and so is no rate of diffusion. Neighbours lie within 0.45 Å of the sum of the two covalent radii. Charges and volumes are Bader's, and are null where the program warned of unstable basins at or beside the guest, and for Be, whose charges proved erratic. Moments are Hirshfeld's, and in a host that is otherwise no magnet a small one on the cell alone may be an artefact. atoms_near lists those within 3.6 Å of the guest, by their x, y and z from it in Å. band is at the one k-point, and gives each image's distance of the guest from its start in Å, and its energy in eV. Of the other bands, an unfinished one was usually stopped as too high, so its top is no saddle, and one to no well ends under 0.05 eV below its top. band's_warnings are the program's own codes. estimated_change_at_a_relaxed_volume_eV comes from the pressures and the bulk modulus, and isn't included in any value.", "lab_check": "This missed its check. It rests on three loose measurements of Cu's activation energy, with a mark of 25% on average. The last probably includes the energy of solution, and our mean top over the element is 58% under it. We found no value that we could use for amorphous Ta–N, Ta–Si–N, Ti–Si–N, W–N or a carbide. In 32 scored cases in metallic glasses the same barrier was on average 53% off, and too low in all. So these single hops' barriers and rates shouldn't be taken for those of long-range diffusion. No solution energy was checked.", "known_errors": "Sites differ, so in nitrides and carbides a case's mean solution energy has a standard error of about 0.24 eV (34% of its typical size), and its mean barrier one of 0.23 eV (18%). In other hosts those are 0.16 eV (26%) and 0.18 eV (16%). A missed path leaves a barrier too high, and a missed site leaves a solution energy too high and usually its barrier too low. A settling of the glass that no run exposed counts as binding, and leaves a solution energy too low. The later rounds of the search lowered the first round's top by over 0.1 eV in 161 of 791 voids. In 5% of hops the motion across the top is chiefly the host's, so the barrier of the guest's own step may differ. In 15 cases, a search twice as hard from another seed moved 90 solution energies by a mean of 0.24 eV (31% of their mean size): 22 down and 14 up by over 0.1 eV, and at worst by 2.0. It moved 88 barriers by a mean of 0.29 eV (22% of their mean size): 22 down and 24 up by over 0.1 eV, and at worst by 2.5. It moved those 15 cases' mean barriers by a mean of 0.16 eV (12% of their mean size). Going from the one k-point to the mesh moved 1309 barriers of voids and vacancies by a mean of 0.05 eV (5% of their mean size), and a 3×3×3 mesh then moved 16 voids' barriers by a mean of 0.02 eV (1% of their mean size). VASP's r²SCAN, on the same structures, differed from 23 barriers by a mean of 0.005 eV (0.5% of their mean size). The test of a top's order left 13 voids' barriers unchanged, 12 of them in metallic glasses. Three more, in trial cells of nitrides, gave no comparison, as the repeat found a lower start. No larger cell was tried.", "the_host": {"cells": "3 periodic cells with no surface, chosen from four or five for a low energy and no strong Bragg peak, though so small a cell can be partly ordered or demixed. Learned potentials quenched them from the melt (NEP89, under 1 GPa, at about 7 and 8 K/ps; PET-MAD-S 1.6 at about 300 K/ps), with springs to keep hot anions from pairing. The learned PET-MAD-S 1.6 annealed each briefly and kept whichever of 400 or more local disturbances, swaps of unlike atoms among them, lowered it, and r²SCAN relaxed it to about zero stress. Such a glass can still settle further, and a deposited film can be more porous, less pure or crystalline.", "atoms_in_a_cell": {"B": 30, "N": 45, "Ti": 45}, "in_r²SCAN_without_spin": {"density_g_cm3": 4.27, "one_cell's_rough_bulk_modulus_GPa": 180, "states_at_the_Fermi_level_per_eV_and_atom": 0.31, "mean_Bader_charges_e": {"B": 0.27, "N": -1.88, "Ti": 1.7}}}, "over_the_voids": {"solution_energy_eV": {"count": 6, "mean": {"r²SCAN": -0.17, "PBEsol": -0.42, "RPBE": -0.07}, "r²SCAN's_range": [-0.57, 0.39], "r²SCAN's_standard_error": 0.15, "methods'_agreement_beyond_0.05_eV": {"on_each_member's_sign": {"agree": 4, "disagree": 1, "too_close_to_tell": 1}, "on_each_pair's_order": {"agree": 10, "disagree": 2, "too_close_to_tell": 3}}}, "barrier_eV": {"count": 6, "mean": {"r²SCAN": 1.25, "PBEsol": 1.13, "RPBE": 1.2}, "r²SCAN's_range": [0.55, 2.2], "r²SCAN's_standard_error": 0.25, "methods'_agreement_beyond_0.05_eV": {"on_each_member's_sign": {"agree": 6, "disagree": 0}, "on_each_pair's_order": {"agree": 11, "disagree": 3, "too_close_to_tell": 1}}}, "top_over_the_element_eV": {"count": 6, "mean": {"r²SCAN": 1.07, "PBEsol": 0.71, "RPBE": 1.13}, "r²SCAN's_range": [0.38, 1.72], "r²SCAN's_standard_error": 0.19, "methods'_agreement_beyond_0.05_eV": {"on_each_member's_sign": {"agree": 5, "disagree": 1}, "on_each_pair's_order": {"agree": 12, "disagree": 2, "too_close_to_tell": 1}}}}, "voids": [{"cell": 1, "solution_energy_eV": {"r²SCAN": 0.14, "PBEsol": 0.21, "RPBE": 0.23}, "barrier_eV": {"r²SCAN": 0.76, "PBEsol": 0.6, "RPBE": 0.67}, "top_over_the_element_eV": {"r²SCAN": 0.9, "PBEsol": 0.81, "RPBE": 0.9}, "end_over_start_eV": {"r²SCAN": 0.14, "PBEsol": -0.05, "RPBE": 0.12}, "log10_of_the_hop's_rate_per_s": {"100 °C": {"r²SCAN": 2.6, "PBEsol": 4.8, "RPBE": 3.8, "spread": 2.2}, "400 °C": {"r²SCAN": 7.5, "PBEsol": 8.7, "RPBE": 8.1, "spread": 1.2}}, "in_r²SCAN": {"start's_distance_from_the_void_Å": 3.4, "at_the_start": {"neighbours": {"B": {"count": 3, "shortest_Å": 2.08, "mean_Å": 2.15}, "N": {"count": 2, "shortest_Å": 2.17, "mean_Å": 2.18}, "Ti": {"count": 7, "shortest_Å": 2.48, "mean_Å": 2.86}}, "charge_e": -0.65, "volume_Å³": 17.7, "moment_μB": 0.0, "atoms_near": "B -1.28 0.42 1.59; B 0.68 -1.84 0.77; N -1.40 1.52 0.68; N -0.22 -0.46 -2.13; B 0.36 0.05 2.22; Ti -0.79 -2.04 -1.16; Ti 2.44 0.81 0.48; Ti 1.18 0.79 -2.44; Ti -1.75 1.08 -1.98; Ti 0.14 2.92 -0.46; Ti -3.07 -0.04 0.18; B 0.80 -1.63 2.52; Ti -1.43 -1.52 2.44; B 0.93 -3.13 -0.32; B 1.54 1.24 2.67; N 2.97 0.45 -1.49; N -0.13 2.33 -2.44; Ti -0.66 2.29 2.56; B 1.40 2.73 1.74"}, "host_atoms_displaced_over_1_Å_at_the_start": {}, "rise_in_the_cell's_pressure_on_insertion_GPa": 2.25, "estimated_change_at_a_relaxed_volume_eV": {"solution_energy": -0.11, "barrier": 0.0}, "at_the_top": {"neighbours": {"B": {"count": 3, "shortest_Å": 2.01, "mean_Å": 2.1}, "N": {"count": 1, "shortest_Å": 2.07, "mean_Å": 2.07}, "Ti": {"count": 7, "shortest_Å": 2.52, "mean_Å": 3.05}}, "charge_e": -0.51, "volume_Å³": 18.5, "moment_μB": 0.0, "cell's_moment_μB": 0.4, "atoms_near": "B 1.45 -0.48 1.32; N 0.46 0.60 -1.92; B -0.47 1.34 1.58; B 1.21 -1.79 -0.15; Ti -0.02 -1.17 -2.23; Ti -2.53 0.97 0.50; B -2.20 -0.08 -1.70; N -0.76 2.56 0.90; Ti -1.11 2.02 -1.71; B 0.99 1.04 2.54; Ti -0.88 -0.44 2.80; N 1.48 -2.25 -1.51; Ti 1.76 1.91 -2.15; B 1.32 -0.63 3.04; Ti 0.90 -2.73 1.83; B -2.06 -1.68 -2.15; N -1.54 -2.79 -1.33; Ti 2.87 1.73 0.86; Ti -3.11 -1.77 -0.28"}, "moving_most_across_the_top": "the guest", "at_the_end": {"neighbours": {"B": {"count": 5, "shortest_Å": 2.13, "mean_Å": 2.24}, "N": {"count": 1, "shortest_Å": 2.16, "mean_Å": 2.16}, "Ti": {"count": 7, "shortest_Å": 2.55, "mean_Å": 2.91}}, "charge_e": -0.56, "volume_Å³": 16.4, "moment_μB": 0.0}, "jump_Å": 1.93, "neighbours_left_behind": 5, "other_atoms_that_moved_over_1_Å": ["Ti 1.7", "Ti 1.2"], "band": [[0.0, 0.0], [0.1, 0.27], [0.3, 0.4], [0.5, 0.21], [0.6, 0.11], [0.8, 0.52], [1.2], [1.6, 0.47], [1.7, 0.27], [1.9, 0.14], [1.9, 0.07]], "other_bands'_tops_eV": ["0.67", "0.67", "0.67", "0.94 (unfinished)"], "moved_with_spin": false, "rise_in_the_cell's_pressure_from_start_to_top_GPa": -0.02}}, {"cell": 1, "solution_energy_eV": {"r²SCAN": -0.57, "PBEsol": -0.78, "RPBE": -0.41}, "barrier_eV": {"r²SCAN": 0.95, "PBEsol": 0.43, "RPBE": 0.74}, "top_over_the_element_eV": {"r²SCAN": 0.38, "PBEsol": -0.36, "RPBE": 0.33}, "end_over_start_eV": {"r²SCAN": -0.08, "PBEsol": -0.74, "RPBE": -0.27}, "log10_of_the_hop's_rate_per_s": {"100 °C": {"r²SCAN": 0.1, "PBEsol": 7.1, "RPBE": 2.9, "spread": 7.0}, "400 °C": {"r²SCAN": 6.0, "PBEsol": 10.0, "RPBE": 7.6, "spread": 4.0}}, "in_r²SCAN": {"start's_distance_from_the_void_Å": 0.4, "at_the_start": {"neighbours": {"B": {"count": 3, "shortest_Å": 2.16, "mean_Å": 2.28}, "N": {"count": 2, "shortest_Å": 2.06, "mean_Å": 2.32}, "Ti": {"count": 8, "shortest_Å": 2.68, "mean_Å": 2.95}}, "charge_e": -0.38, "volume_Å³": 18.1, "moment_μB": 0.0, "atoms_near": "N 0.57 0.11 1.98; B 0.45 -0.20 -2.10; B 1.45 1.08 -1.30; B 0.70 -1.85 -1.44; N -2.21 -1.30 0.20; Ti -0.80 1.83 -1.78; Ti -1.53 -1.57 -1.60; Ti -0.62 1.80 1.95; Ti 1.78 -1.50 1.47; N 1.78 -2.10 -0.46; Ti 2.16 1.30 1.20; Ti -1.01 -1.23 2.57; B -0.91 -0.07 -3.21; N 0.16 -2.67 2.03; Ti 3.26 -0.57 -0.90; N 1.04 2.95 1.43; Ti -0.07 -3.44 0.20; N -1.64 3.07 0.59; N -2.28 0.87 2.59"}, "host_atoms_displaced_over_1_Å_at_the_start": {}, "rise_in_the_cell's_pressure_on_insertion_GPa": 0.58, "estimated_change_at_a_relaxed_volume_eV": {"solution_energy": -0.01, "barrier": 0.0}, "at_the_top": {"neighbours": {"B": {"count": 2, "shortest_Å": 2.29, "mean_Å": 2.31}, "N": {"count": 2, "shortest_Å": 2.07, "mean_Å": 2.25}, "Ti": {"count": 7, "shortest_Å": 2.52, "mean_Å": 3.01}}, "charge_e": -0.39, "volume_Å³": 20.1, "moment_μB": 0.0, "cell's_moment_μB": 0.7, "atoms_near": "N -1.43 -0.49 -1.40; B -2.20 0.39 -0.50; B -1.12 0.48 2.00; N 1.94 0.69 1.29; Ti 0.69 -0.75 2.30; Ti 0.56 2.28 1.40; Ti -0.07 -0.97 -2.70; N -2.15 1.88 -0.51; N 1.46 -2.24 1.31; Ti -1.47 -2.65 -0.70; Ti 1.34 -2.78 -0.63; N -1.31 1.92 2.19; B -1.10 2.88 -0.90; Ti 3.10 -0.85 0.73; Ti -2.62 -1.45 1.63; N -3.44 -0.23 0.09; B 2.23 -1.21 -2.34; N 2.98 -1.35 -1.12; B 1.87 0.44 -2.97; N -0.38 3.55 0.16"}, "moving_most_across_the_top": "the guest", "at_the_end": {"neighbours": {"B": {"count": 2, "shortest_Å": 2.29, "mean_Å": 2.34}, "N": {"count": 2, "shortest_Å": 2.13, "mean_Å": 2.14}, "Ti": {"count": 7, "shortest_Å": 2.5, "mean_Å": 2.85}}, "charge_e": -0.46, "volume_Å³": 19.2, "moment_μB": 0.0}, "jump_Å": 2.61, "neighbours_left_behind": 8, "other_atoms_that_moved_over_1_Å": ["N 1.5", "B 1.2", "N 1.1", "Ti 1.1", "N 1.1", "N 1.0"], "band": [[0.0, 0.0], [0.1, 0.37], [0.1, 0.69], [0.1, 0.59], [0.1, 0.61], [0.0, 0.3], [0.0, 0.22], [0.7, 0.57], [1.8], [2.6, 0.54], [2.6, -0.06]], "other_bands'_tops_eV": ["1.55", "1.56", "1.56 (unfinished)"], "moved_with_spin": false, "rise_in_the_cell's_pressure_from_start_to_top_GPa": -1.02}}, {"cell": 2, "solution_energy_eV": {"r²SCAN": -0.34, "PBEsol": -0.7, "RPBE": 0.02}, "barrier_eV": {"r²SCAN": 1.47, "PBEsol": 1.33, "RPBE": 1.33}, "top_over_the_element_eV": {"r²SCAN": 1.13, "RPBE": 1.36}, "end_over_start_eV": {"r²SCAN": 1.26, "PBEsol": 1.07, "RPBE": 1.17}, "log10_of_the_hop's_rate_per_s": {"100 °C": {"r²SCAN": -6.9, "PBEsol": -5.1, "RPBE": -5.1, "spread": 1.8}, "400 °C": {"r²SCAN": 2.1, "PBEsol": 3.2, "RPBE": 3.2, "spread": 1.1}}, "in_r²SCAN": {"start's_distance_from_the_void_Å": 0.6, "at_the_start": {"neighbours": {"B": {"count": 2, "shortest_Å": 2.1, "mean_Å": 2.34}, "N": {"count": 1, "shortest_Å": 2.11, "mean_Å": 2.11}, "Ti": {"count": 8, "shortest_Å": 2.5, "mean_Å": 2.88}}, "charge_e": -0.95, "volume_Å³": 20.0, "moment_μB": 0.0, "cell's_moment_μB": 0.4, "atoms_near": "B -0.38 -0.24 2.05; N -0.41 0.74 -1.94; Ti 0.10 -2.22 1.13; B -0.40 -0.64 -2.47; Ti -2.30 -0.68 -0.97; Ti -0.10 2.52 -1.06; Ti 0.76 2.14 1.57; Ti 2.14 -1.36 -1.22; Ti -2.30 1.22 1.06; N -0.39 0.98 2.76; N -1.57 -2.64 -0.09; N 1.73 2.62 -0.15; N 0.81 -1.42 -2.75; N -1.26 2.94 0.71; N 1.42 -3.00 -0.11; N 2.32 1.15 2.15; Ti 3.15 1.24 0.12; N 2.86 0.35 -1.84; Ti -0.36 -2.93 -1.77; Ti -2.61 -1.81 1.69"}, "host_atoms_displaced_over_1_Å_at_the_start": {"N": 2}, "rise_in_the_cell's_pressure_on_insertion_GPa": 0.01, "estimated_change_at_a_relaxed_volume_eV": {"solution_energy": 0.0, "barrier": 0.0}, "at_the_top": {"neighbours": {"B": {"count": 1, "shortest_Å": 2.18, "mean_Å": 2.18}, "N": {"count": 1, "shortest_Å": 2.16, "mean_Å": 2.16}, "Ti": {"count": 8, "shortest_Å": 2.36, "mean_Å": 2.75}}, "charge_e": -0.99, "volume_Å³": 20.0, "moment_μB": 0.0, "atoms_near": "N 0.90 1.78 0.84; B -2.08 0.28 0.56; Ti -1.41 -1.83 -0.49; Ti 1.54 -1.97 -0.30; Ti 0.10 0.62 2.51; B -1.86 -0.98 1.77; Ti 1.70 1.79 -1.25; Ti 2.49 0.55 1.06; N 2.61 -0.30 -0.91; Ti 0.69 -0.83 -2.59; N -2.03 1.60 1.13; Ti -0.67 2.75 0.18; B 1.51 -1.17 2.36; N 0.00 -2.60 -1.57; Ti -0.11 -2.69 2.02; N 0.19 3.11 -1.57; B 0.89 2.85 1.91; N -1.45 -0.49 3.20; N 1.38 0.90 -3.20"}, "moving_most_across_the_top": "the guest", "at_the_end": {"neighbours": {"B": {"count": 3, "shortest_Å": 2.18, "mean_Å": 2.26}, "N": {"count": 1, "shortest_Å": 2.15, "mean_Å": 2.15}, "Ti": {"count": 8, "shortest_Å": 2.4, "mean_Å": 2.83}}, "charge_e": -0.91, "volume_Å³": 18.9, "moment_μB": 0.0}, "jump_Å": 2.64, "neighbours_left_behind": 6, "other_atoms_that_moved_over_1_Å": [], "band": [[0.0, 0.0], [0.1, 0.12], [0.3, 0.18], [0.8, 0.73], [1.3, 1.31], [1.7, 1.39], [2.0, 1.43], [2.1, 1.46], [2.5, 1.28], [2.6, 1.2]], "other_bands'_tops_eV": ["1.46", "3.45 (unfinished)", "3.45 (unfinished)", "3.47 (unfinished)"], "moved_with_spin": false, "rise_in_the_cell's_pressure_from_start_to_top_GPa": 0.33}}, {"cell": 2, "solution_energy_eV": {"r²SCAN": -0.17, "PBEsol": -0.27, "RPBE": -0.27}, "barrier_eV": {"r²SCAN": 1.54, "PBEsol": 1.38, "RPBE": 1.59}, "top_over_the_element_eV": {"r²SCAN": 1.37, "PBEsol": 1.11, "RPBE": 1.32}, "end_over_start_eV": {"r²SCAN": 1.07, "PBEsol": 0.89, "RPBE": 1.13}, "log10_of_the_hop's_rate_per_s": {"100 °C": {"r²SCAN": -7.9, "PBEsol": -5.7, "RPBE": -8.6, "spread": 2.9}, "400 °C": {"r²SCAN": 1.6, "PBEsol": 2.8, "RPBE": 1.2, "spread": 1.6}}, "in_r²SCAN": {"start's_distance_from_the_void_Å": 2.1, "at_the_start": {"neighbours": {"B": {"count": 4, "shortest_Å": 2.07, "mean_Å": 2.2}, "N": {"count": 2, "shortest_Å": 2.15, "mean_Å": 2.17}, "Ti": {"count": 4, "shortest_Å": 2.51, "mean_Å": 2.66}}, "charge_e": -0.19, "volume_Å³": 16.4, "moment_μB": 0.0, "atoms_near": "B -0.44 -1.90 0.68; N 1.93 0.77 0.54; B 0.60 -1.97 -0.64; N -0.95 1.91 0.54; B -1.81 -1.31 -0.43; B -1.11 1.08 1.68; Ti -1.91 1.16 -1.15; Ti 2.45 -0.88 -0.27; Ti -0.14 -1.01 -2.55; Ti 0.94 2.14 1.44; B -0.35 1.14 -2.76; N -0.40 -2.35 2.04; N -1.93 -2.15 -1.74; N -2.27 0.70 2.45; N 2.05 -0.90 -2.58; N -3.20 -1.22 0.19; N -0.77 2.46 -2.29"}, "host_atoms_displaced_over_1_Å_at_the_start": {"B": 2}, "rise_in_the_cell's_pressure_on_insertion_GPa": 3.24, "estimated_change_at_a_relaxed_volume_eV": {"solution_energy": -0.22, "barrier": 0.12}, "at_the_top": {"neighbours": {"B": {"count": 2, "shortest_Å": 2.14, "mean_Å": 2.16}, "N": {"count": 2, "shortest_Å": 2.01, "mean_Å": 2.27}, "Ti": {"count": 6, "shortest_Å": 2.54, "mean_Å": 2.82}}, "charge_e": -0.16, "volume_Å³": 16.5, "moment_μB": 0.0}, "moving_most_across_the_top": "the guest", "at_the_end": {"neighbours": {"B": {"count": 3, "shortest_Å": 2.1, "mean_Å": 2.39}, "N": {"count": 2, "shortest_Å": 2.01, "mean_Å": 2.04}, "Ti": {"count": 7, "shortest_Å": 2.56, "mean_Å": 2.83}}, "charge_e": -0.11, "volume_Å³": 15.8, "moment_μB": 0.0}, "jump_Å": 2.59, "neighbours_left_behind": 6, "other_atoms_that_moved_over_1_Å": ["Ti 2.3"], "band": [[0.0, 0.0], [0.1, 0.1], [0.3], [0.3, 0.81], [0.4, 0.24], [0.4, 0.35], [0.9, 1.16], [1.6, 1.47], [1.9, 1.22], [2.2, 1.23], [2.6, 1.04]], "other_bands'_tops_eV": ["1.97", "1.91 (unfinished)", "1.92 (unfinished)", "2.04 (unfinished)", "4.28 (unfinished)"], "moved_with_spin": false, "rise_in_the_cell's_pressure_from_start_to_top_GPa": -1.04}}, {"cell": 3, "solution_energy_eV": {"r²SCAN": -0.48, "PBEsol": -0.7, "RPBE": -0.38}, "barrier_eV": {"r²SCAN": 2.2, "PBEsol": 2.38, "RPBE": 2.14}, "top_over_the_element_eV": {"r²SCAN": 1.72, "PBEsol": 1.67, "RPBE": 1.76}, "end_over_start_eV": {"r²SCAN": 1.62, "PBEsol": 1.83, "RPBE": 1.69}, "log10_of_the_hop's_rate_per_s": {"100 °C": {"r²SCAN": -16.9, "PBEsol": -19.2, "RPBE": -16.0, "spread": 3.2}, "400 °C": {"r²SCAN": -3.4, "PBEsol": -4.6, "RPBE": -2.9, "spread": 1.7}}, "in_r²SCAN": {"start's_distance_from_the_void_Å": 0.1, "at_the_start": {"neighbours": {"B": {"count": 4, "shortest_Å": 2.11, "mean_Å": 2.26}, "N": {"count": 3, "shortest_Å": 2.1, "mean_Å": 2.15}, "Ti": {"count": 7, "shortest_Å": 2.73, "mean_Å": 2.86}}, "charge_e": 0.04, "volume_Å³": 13.9, "moment_μB": 0.0, "cell's_moment_μB": 0.5}, "host_atoms_displaced_over_1_Å_at_the_start": {"N": 2}, "rise_in_the_cell's_pressure_on_insertion_GPa": 1.19, "estimated_change_at_a_relaxed_volume_eV": {"solution_energy": -0.03, "barrier": -0.06}, "at_the_top": {"neighbours": {"B": {"count": 2, "shortest_Å": 2.11, "mean_Å": 2.16}, "N": {"count": 3, "shortest_Å": 2.15, "mean_Å": 2.28}, "Ti": {"count": 5, "shortest_Å": 2.51, "mean_Å": 2.77}}, "charge_e": -0.15, "volume_Å³": 16.6, "moment_μB": 0.0, "cell's_moment_μB": 0.6, "atoms_near": "B -1.19 -1.57 0.74; N 1.41 -0.37 1.58; N -0.18 1.21 -1.79; B 1.35 1.06 1.39; Ti 1.55 1.76 -0.90; N -1.19 2.12 0.68; Ti 1.26 -2.20 0.25; Ti -2.32 0.61 1.33; B -2.62 -1.30 -0.21; Ti -0.04 -1.16 2.76; Ti -1.99 1.91 -1.25; N -2.98 0.07 -0.82; B -0.66 0.61 -3.04; N 2.13 -1.77 -1.56; B -0.19 3.14 0.83; B -0.68 -3.10 1.37; N 2.16 1.04 -2.61; Ti -1.17 -3.19 -1.00; N 0.80 3.50 -0.15"}, "moving_most_across_the_top": "the guest", "at_the_end": {"neighbours": {"B": {"count": 3, "shortest_Å": 2.15, "mean_Å": 2.33}, "N": {"count": 2, "shortest_Å": 1.96, "mean_Å": 2.03}, "Ti": {"count": 5, "shortest_Å": 2.52, "mean_Å": 2.68}}, "charge_e": -0.34, "volume_Å³": 16.9, "moment_μB": 0.0, "cell's_moment_μB": 1.0}, "jump_Å": 2.31, "neighbours_left_behind": 9, "other_atoms_that_moved_over_1_Å": ["B 2.5"], "band": [[0.0, 0.0], [0.2, 0.39], [0.1, 0.65], [0.6, 1.79], [1.2, 2.25], [1.9, 2.05], [2.3, 1.6]], "other_bands'_tops_eV": ["2.66 (unfinished)", "2.66 (unfinished)", "2.84 (unfinished)"], "moved_with_spin": false, "rise_in_the_cell's_pressure_from_start_to_top_GPa": 0.82}}, {"cell": 3, "took_the_site_of_a_host_atom": "B", "solution_energy_eV": {"r²SCAN": 0.39, "PBEsol": -0.3, "RPBE": 0.39}, "barrier_eV": {"r²SCAN": 0.55, "PBEsol": 0.69, "RPBE": 0.72}, "top_over_the_element_eV": {"PBEsol": 0.39, "RPBE": 1.11}, "end_over_start_eV": {"r²SCAN": 0.0, "PBEsol": 0.13, "RPBE": 0.13}, "log10_of_the_hop's_rate_per_s": {"100 °C": {"r²SCAN": 5.4, "PBEsol": 3.5, "RPBE": 3.2, "spread": 2.2}, "400 °C": {"r²SCAN": 9.0, "PBEsol": 8.0, "RPBE": 7.8, "spread": 1.2}}, "in_r²SCAN": {"start's_distance_from_the_void_Å": 2.5, "at_the_start": {"neighbours": {"B": {"count": 4, "shortest_Å": 2.03, "mean_Å": 2.18}, "N": {"count": 2, "shortest_Å": 2.16, "mean_Å": 2.3}, "Ti": {"count": 5, "shortest_Å": 2.52, "mean_Å": 2.8}}, "charge_e": -0.55, "volume_Å³": 16.8, "moment_μB": 0.0, "atoms_near": "B -0.48 1.11 -1.63; B -0.80 0.47 1.92; B -0.33 -1.03 -1.84; N 2.06 -0.52 0.34; B 2.21 0.94 0.20; N -0.49 -0.89 2.23; Ti -1.13 -2.17 0.61; Ti 1.84 -0.30 -1.76; Ti -1.63 2.02 0.49; N -0.42 2.50 -1.03; N -1.41 -1.97 -1.47; N 2.00 1.83 1.30; Ti 1.63 -1.77 1.83; Ti -2.62 -0.29 -1.87; N 0.48 -1.01 -3.07; N -1.08 1.69 2.63; Ti 1.26 3.24 0.22; B 2.74 1.91 -1.19; N -3.03 1.59 -1.01; N 1.14 -3.28 0.89"}, "host_atoms_displaced_over_1_Å_at_the_start": {"B": 1, "N": 2, "Ti": 1}, "rise_in_the_cell's_pressure_on_insertion_GPa": 0.92, "estimated_change_at_a_relaxed_volume_eV": {"solution_energy": -0.02, "barrier": 0.01}, "at_the_top": {"neighbours": {"B": {"count": 2, "shortest_Å": 2.04, "mean_Å": 2.11}, "N": {"count": 1, "shortest_Å": 2.18, "mean_Å": 2.18}, "Ti": {"count": 5, "shortest_Å": 2.44, "mean_Å": 2.73}}, "charge_e": -0.6, "volume_Å³": 17.8, "moment_μB": 0.0, "atoms_near": "B 0.80 1.47 -1.17; N -0.38 -1.86 -1.07; B 0.29 0.53 2.10; Ti 0.09 -2.20 1.05; Ti -0.49 2.24 0.88; Ti -1.93 -0.45 -1.52; N 0.76 -0.74 2.53; B 1.04 -1.98 -1.67; Ti 2.61 -0.13 -1.25; N -2.05 -1.83 1.06; N 0.69 2.84 -0.68; N -2.27 1.64 -1.26; N 3.09 -0.39 0.71; B -2.99 1.24 -0.07; N 1.51 -0.95 -2.71; Ti 0.44 0.65 -3.26; N 0.04 1.77 2.85; B 3.27 1.04 0.57; Ti -0.92 2.84 -1.98; N -1.14 -0.50 -3.36"}, "moving_most_across_the_top": "N, 3.1 Å from the guest", "at_the_end": {"neighbours": {"B": {"count": 5, "shortest_Å": 2.18, "mean_Å": 2.32}, "N": {"count": 2, "shortest_Å": 2.27, "mean_Å": 2.36}, "Ti": {"count": 5, "shortest_Å": 2.39, "mean_Å": 2.72}}, "charge_e": -0.45, "volume_Å³": 16.0, "moment_μB": 0.0, "cell's_moment_μB": 0.1}, "jump_Å": 2.08, "neighbours_left_behind": 5, "other_atoms_that_moved_over_1_Å": ["N 1.7", "N 1.2", "Ti 1.1"], "band": [[0.0, 0.0], [0.1, 0.44], [0.2, 0.3], [0.8, 0.44], [1.1, 0.52], [1.3, 0.15], [1.5, -0.14], [1.5, 0.3], [1.7, 0.37], [2.1, 0.25], [2.1, 0.04]], "band's_warnings": ["neb_end_point"], "other_bands'_tops_eV": ["1.13", "1.15 (unfinished)", "1.21 (unfinished)", "1.22 (unfinished)", "1.94 (unfinished)"], "moved_with_spin": false, "rise_in_the_cell's_pressure_from_start_to_top_GPa": -0.34}}], "run_times": ["a search for paths on the learned potential PET-MAD-S 1.6 (121 atoms): 3,476 s on 16 vCPUs (AMD EPYC).", "r²SCAN relaxations and elastic bands in our DFT code, for a guest in a void, 13 runs (121 atoms): 24 to 87 s each on one H200.", "searches for saddles and their ends with a learned potential, and not DFT, 9 runs (121 atoms): 50 to 121 s each on one shared H100.", "searches for lower electronic states, and single points in r²SCAN, PBEsol and RPBE, in our DFT code, 6 runs (120 to 121 atoms): 26 to 109 s each on one H200.", "r²SCAN relaxations and elastic bands in our DFT code, for a guest in a void, 7 runs (121 atoms): 19 to 97 s each on one H100.", "a search for paths on the learned potential PET-MAD-S 1.6, 3 runs (121 atoms): 1,572 to 4,943 s each on 4 vCPUs (AMD EPYC, Intel Xeon).", "searches for lower electronic states, and single points in r²SCAN, PBEsol and RPBE, in our DFT code, 3 runs (120 to 121 atoms): 36 to 103 s each on one H100.", "r²SCAN relaxation of an element's crystal in our DFT code (1 atoms): 9 s on 8 vCPUs (AMD EPYC).", "PBEsol relaxation of an element's crystal in our DFT code (1 atoms): 7 s on 8 vCPUs (AMD EPYC).", "RPBE relaxation of an element's crystal in our DFT code (1 atoms): 9 s on 8 vCPUs (AMD EPYC)."]}